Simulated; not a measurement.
{"series": "Guests making the same hops into vacancies of amorphous Ta₅₀N₃₂O₁₈, in which only the guest changes", "guest": "Zn", "host": "amorphous Ta₅₀N₃₂O₁₈", "what": "One Zn atom on a site of Ta, hopping into a vacancy of that site's element beside it. A real glass needn't diffuse by vacancies, which can close up, above all when it's warm.", "method": "Plane-wave PAW DFT in our DFT code, in neutral cells at the host's own lattice, with a Gaussian smearing of 0.1 eV and no vibrational terms. r²SCAN relaxed the atoms to about 0.025 eV/Å, and ran climbing-image elastic bands to 0.06, at the one k-point (¼, ¼, ¼) and without the program's default test that a top has only one unstable direction. Its energies are single points with a search for lower electronic states, on a shifted 2×2×2 mesh, with a smooth cutoff centred on 540 eV, and are extrapolated to no smearing. PBEsol and RPBE have the same structures, scaled to the host's volume in that functional, with no relaxation or search of their own, so a very low barrier can come out negative. They start from r²SCAN's state, or for a foreign guest from V to Ni afresh, with a moment on it.", "search": "The learned potential PET-MAD-S 1.6 tried 24 random vacancies, each with up to three of its nearest like atoms. 22 stayed open at both ends of a hop with a barrier, and each took its easiest such hop. r²SCAN ran 12 of them for the host's own atom, and these are among those that it confirmed. So they aren't a fair sample of all its sites, and probably favour that atom over a guest. A guest starts from that atom's band. The potential also relaxed three bowed paths for it, and r²SCAN ran the lowest that went another way, if that was about as low. Other neighbours' hops, and the vacancy's way back round the guest, weren't tried.", "definitions": "The substitution energy is that of exchanging a host atom for the guest, with both elements as reservoirs. It and the binding count from any lower state to which the host relaxed once its atom was put back (host_settled_by_eV). A vacancy's formation energy is against its own element too. The binding is positive where the guest makes the vacancy cheaper to form. The barrier is the path's top over its start. The activation over the host's own atom is the guest's barrier, less that atom's on the same hop and less the binding. An element's reference is its crystal, relaxed in each functional: hexagonal close-packed Zn; body-centred cubic Ta. A rate is (kT/h) exp(−barrier/kT), with that prefactor assumed, for a guest that is already at the start. It ignores the hop back, and so is no rate of diffusion. Neighbours lie within 0.45 Å of the sum of the two covalent radii. Charges and volumes are Bader's, and are null where the program warned of unstable basins at or beside the guest, and for Be, whose charges proved erratic. Moments are Hirshfeld's, and in a host that is otherwise no magnet a small one on the cell alone may be an artefact. atoms_near lists those within 3.6 Å of the guest, by their x, y and z from it in Å. band is at the one k-point, and gives each image's distance of the guest from its start in Å, and its energy in eV. Of the other bands, an unfinished one was usually stopped as too high, so its top is no saddle, and one to no well ends under 0.05 eV below its top. band's_warnings are the program's own codes. estimated_change_at_a_relaxed_volume_eV comes from the pressures and the bulk modulus, and isn't included in any value.", "lab_check": "This sort of host hasn't been checked. In metallic glasses, changes between guests in the main method's mean activation over the host's own atom missed those in measured activation energies of diffusion by 105% of their size.", "known_errors": "Sites differ, and one guest's barriers in one host scatter by a median 60% of their mean. A missed path leaves a barrier too high. Twice as many bowed paths from another seed moved 48 barriers by a mean of 0.000 eV (0.0% of their mean size). Going from the one k-point to the mesh moved 1309 barriers of voids and vacancies by a mean of 0.05 eV (5% of their mean size), and a 3×3×3 mesh then moved 16 voids' barriers by a mean of 0.02 eV (1% of their mean size). VASP's r²SCAN, on the same structures, differed from 23 barriers by a mean of 0.005 eV (0.5% of their mean size). The test of a top's order left 13 voids' barriers unchanged, 12 of them in metallic glasses. Three more, in trial cells of nitrides, gave no comparison, as the repeat found a lower start. No larger cell was tried.", "the_host": {"cells": "3 periodic cells with no surface, chosen from four or five for a low energy and no strong Bragg peak, though so small a cell can be partly ordered or demixed. Learned potentials quenched them from the melt (NEP89, under 1 GPa, at about 100 and 600 K/ps; PET-MAD-S 1.6 at about 300 K/ps), with springs to keep hot anions from pairing. The learned PET-MAD-S 1.6 annealed each briefly and kept whichever of 410 or more local disturbances, swaps of unlike atoms among them, lowered it, and r²SCAN relaxed it to about zero stress. Such a glass can still settle further, and a deposited film can be more porous, less pure or crystalline.", "atoms_in_a_cell": {"N": 36, "O": 20, "Ta": 56}, "in_r²SCAN_without_spin": {"density_g_cm3": 13.16, "one_cell's_rough_bulk_modulus_GPa": 230, "states_at_the_Fermi_level_per_eV_and_atom": 0.28, "mean_Bader_charges_e": {"N": -1.71, "O": -1.29, "Ta": 1.56}}}, "over_the_hops": {"on_Ta_sites": {"substitution_energy_eV": {"count": 4, "mean": {"r²SCAN": 1.04, "PBEsol": 1.19, "RPBE": 1.04}, "r²SCAN's_range": [0.41, 1.89], "r²SCAN's_standard_error": 0.34, "methods'_agreement_beyond_0.05_eV": {"on_each_member's_sign": {"agree": 4, "disagree": 0}, "on_each_pair's_order": {"agree": 6, "disagree": 0}}}, "binding_to_the_vacancy_eV": {"count": 2, "mean": {"r²SCAN": 0.04, "PBEsol": 0.0, "RPBE": 0.01}, "r²SCAN's_range": [-0.5, 0.58], "r²SCAN's_standard_error": 0.54, "methods'_agreement_beyond_0.05_eV": {"on_each_member's_sign": {"agree": 2, "disagree": 0}, "on_each_pair's_order": {"agree": 1, "disagree": 0}}}, "barrier_eV": {"count": 2, "mean": {"r²SCAN": 0.81, "PBEsol": 0.85, "RPBE": 0.66}, "r²SCAN's_range": [0.67, 0.95], "r²SCAN's_standard_error": 0.14, "methods'_agreement_beyond_0.05_eV": {"on_each_member's_sign": {"agree": 2, "disagree": 0}, "on_each_pair's_order": {"agree": 0, "disagree": 1}}}, "activation_over_the_host's_own_atom_eV": {"count": 2, "mean": {"r²SCAN": -1.14, "PBEsol": -1.12, "RPBE": -1.13}, "r²SCAN's_range": [-1.73, -0.55], "r²SCAN's_standard_error": 0.59, "methods'_agreement_beyond_0.05_eV": {"on_each_member's_sign": {"agree": 2, "disagree": 0}, "on_each_pair's_order": {"agree": 1, "disagree": 0}}}}}, "hops": [{"hop": 1, "cell": 1, "between_sites_of": "Ta", "barrier_eV": {"r²SCAN": 0.95, "PBEsol": 1.04, "RPBE": 0.6}, "end_over_start_eV": {"r²SCAN": 0.06, "PBEsol": 0.11, "RPBE": 0.18}, "substitution_energy_eV": {"r²SCAN": 1.89, "PBEsol": 1.99, "RPBE": 1.95}, "binding_to_the_vacancy_eV": {"r²SCAN": 0.58, "PBEsol": 0.43, "RPBE": 0.64}, "activation_over_the_host's_own_atom_eV": {"r²SCAN": -1.73, "PBEsol": -1.52, "RPBE": -1.84}, "barrier_of_the_host's_own_atom_eV": {"r²SCAN": 2.1, "PBEsol": 2.14, "RPBE": 1.8}, "vacancy's_formation_energy_with_no_guest_eV": {"r²SCAN": 0.29, "PBEsol": 0.33, "RPBE": -0.15}, "barrier_in_VASP_on_the_same_structures_eV": {"r²SCAN": 0.97}, "log10_of_the_hop's_rate_per_s": {"100 °C": {"r²SCAN": 0.1, "PBEsol": -1.2, "RPBE": 4.8, "spread": 6.0}, "400 °C": {"r²SCAN": 6.1, "PBEsol": 5.3, "RPBE": 8.6, "spread": 3.3}}, "in_r²SCAN": {"with_no_vacancy": {"distance_from_the_site_Å": 0.2, "neighbours": {"N": {"count": 4, "shortest_Å": 1.97, "mean_Å": 2.12}, "Ta": {"count": 9, "shortest_Å": 2.86, "mean_Å": 3.09}}, "charge_e": 0.97, "volume_Å³": 10.0, "moment_μB": 0.0}, "at_the_start": {"neighbours": {"N": {"count": 4, "shortest_Å": 1.96, "mean_Å": 2.09}, "Ta": {"count": 7, "shortest_Å": 2.88, "mean_Å": 3.07}}, "charge_e": 1.03, "volume_Å³": 10.3, "moment_μB": 0.0, "atoms_near": "N -1.06 1.58 -0.48; N 0.64 -0.84 1.81; N 1.58 -1.04 -0.93; N -1.13 -1.88 -0.12; Ta -1.61 -1.03 -2.15; Ta 1.04 0.14 -2.71; N -0.17 1.73 2.37; Ta 1.86 1.02 2.16; O 1.18 2.04 -2.03; Ta 0.48 -2.84 -1.23; Ta -2.92 -1.05 0.52; Ta 2.56 -1.69 0.77; O 1.76 2.61 0.52; Ta -0.41 3.13 0.72; O 3.18 0.48 0.73; Ta -0.39 -2.80 1.90; Ta -0.72 -0.01 3.38; N -3.23 0.13 -1.25; Ta -0.77 2.49 -2.36"}, "at_the_top": {"neighbours": {"N": {"count": 1, "shortest_Å": 1.99, "mean_Å": 1.99}, "O": {"count": 3, "shortest_Å": 2.01, "mean_Å": 2.11}, "Ta": {"count": 6, "shortest_Å": 2.7, "mean_Å": 3.05}}, "charge_e": 1.17, "volume_Å³": 10.1, "moment_μB": 0.0, "atoms_near": "N 0.29 -1.90 -0.51; O 0.44 1.85 0.65; O -0.32 1.04 -1.81; O 1.85 -0.34 1.17; N -2.35 0.53 -0.16; Ta -0.46 -0.96 -2.48; Ta 0.50 -0.13 2.82; Ta -1.69 2.14 1.13; O 1.81 -0.71 -2.29; N -0.66 -1.92 2.28; Ta 1.10 -2.65 1.23; N -1.54 0.67 2.64; Ta -2.19 1.82 -1.71; Ta 0.71 3.13 -0.97; O 2.40 2.15 -1.34"}, "moving_most_across_the_top": "the guest", "at_the_end": {"neighbours": {"O": {"count": 5, "shortest_Å": 1.92, "mean_Å": 2.07}, "Ta": {"count": 4, "shortest_Å": 2.93, "mean_Å": 3.08}}, "charge_e": 1.37, "volume_Å³": 8.8, "moment_μB": 0.0}, "jump_Å": 3.36, "neighbours_left_behind": 10, "other_atoms_that_moved_over_1_Å": [], "band": [[0.0, 0.0], [0.1, 0.05], [0.1, 0.05], [0.1, 0.11], [0.9, 0.64], [1.7], [2.3, 0.57], [3.1, 0.07], [3.2, 0.04], [3.3, 0.01], [3.4, -0.09]], "moved_with_spin": false, "rise_in_the_cell's_pressure_from_start_to_top_GPa": 1.77, "estimated_change_at_a_relaxed_volume_eV": {"barrier": 0.05}}}, {"hop": 2, "cell": 1, "between_sites_of": "Ta", "barrier_eV": {"r²SCAN": 0.67, "PBEsol": 0.67, "RPBE": 0.72}, "end_over_start_eV": {"r²SCAN": 0.11, "PBEsol": 0.1, "RPBE": 0.22}, "substitution_energy_eV": {"r²SCAN": 0.41, "PBEsol": 0.64, "RPBE": 0.37}, "binding_to_the_vacancy_eV": {"r²SCAN": -0.5, "PBEsol": -0.43, "RPBE": -0.61}, "activation_over_the_host's_own_atom_eV": {"r²SCAN": -0.55, "PBEsol": -0.72, "RPBE": -0.42}, "barrier_of_the_host's_own_atom_eV": {"r²SCAN": 1.73, "PBEsol": 1.81, "RPBE": 1.76}, "vacancy's_formation_energy_with_no_guest_eV": {"r²SCAN": 1.15, "PBEsol": 1.38, "RPBE": 0.66}, "log10_of_the_hop's_rate_per_s": {"100 °C": {"r²SCAN": 3.8, "PBEsol": 3.9, "RPBE": 3.1, "spread": 0.8}, "400 °C": {"r²SCAN": 8.1, "PBEsol": 8.2, "RPBE": 7.7, "spread": 0.5}}, "in_r²SCAN": {"with_no_vacancy": {"distance_from_the_site_Å": 0.4, "neighbours": {"N": {"count": 1, "shortest_Å": 2.18, "mean_Å": 2.18}, "Ta": {"count": 9, "shortest_Å": 2.69, "mean_Å": 2.92}}, "charge_e": -0.03, "volume_Å³": 14.0, "moment_μB": 0.0}, "at_the_start": {"neighbours": {"N": {"count": 2, "shortest_Å": 2.05, "mean_Å": 2.1}, "Ta": {"count": 9, "shortest_Å": 2.78, "mean_Å": 3.0}}, "charge_e": 0.19, "volume_Å³": 13.9, "moment_μB": 0.0, "atoms_near": "N 1.26 1.61 -0.05; N -1.89 0.81 0.62; Ta 2.04 0.78 1.72; Ta -0.61 -2.78 -0.26; Ta -2.70 -1.00 -0.12; Ta -0.64 -0.04 -2.83; N -1.59 -1.98 1.46; Ta 0.35 2.40 -1.76; Ta 2.74 0.47 -1.18; Ta 2.31 -1.83 0.88; Ta -1.72 -0.16 2.58; N -0.26 -2.00 -2.41; N -2.60 -0.34 -2.04; Ta -2.56 1.69 -1.33; Ta 1.75 -1.93 -2.27; O 1.52 -3.10 -0.60; Ta 0.12 -2.52 2.49"}, "at_the_top": {"neighbours": {"N": {"count": 2, "shortest_Å": 1.87, "mean_Å": 1.9}, "Ta": {"count": 4, "shortest_Å": 2.54, "mean_Å": 2.9}}, "charge_e": 0.51, "volume_Å³": 14.6, "moment_μB": 0.0, "atoms_near": "N -1.86 0.10 -0.17; N 1.49 0.91 -0.84; Ta 2.33 -0.01 1.02; Ta -1.77 -0.99 1.88; N -1.39 -2.66 0.64; Ta 0.48 1.70 -2.52; Ta -2.57 -1.74 -0.88; Ta -2.44 1.00 -2.11; N -1.12 2.80 -1.62; Ta 2.91 -0.27 -1.92"}, "moving_most_across_the_top": "the guest", "at_the_end": {"neighbours": {"N": {"count": 2, "shortest_Å": 1.99, "mean_Å": 2.1}, "Ta": {"count": 6, "shortest_Å": 2.65, "mean_Å": 2.91}}, "charge_e": 0.41, "volume_Å³": 13.2, "moment_μB": 0.0}, "jump_Å": 2.27, "neighbours_left_behind": 7, "other_atoms_that_moved_over_1_Å": [], "band": [[0.0, 0.0], [0.1, 0.04], [0.3, 0.18], [0.6, 0.43], [0.8, 0.61], [1.0, 0.68], [1.3, 0.62], [1.5, 0.47], [1.8, 0.25], [2.0, 0.12], [2.3, 0.06]], "moved_with_spin": false, "rise_in_the_cell's_pressure_from_start_to_top_GPa": 0.31, "estimated_change_at_a_relaxed_volume_eV": {"barrier": 0.01}}}, {"hop": 3, "cell": 2, "between_sites_of": "Ta", "no_barrier": "From both sites the guest relaxed to within 1 Å of one place, so it makes no hop between them.", "no_binding": "The guest's places with and without the vacancy are 1.3 Å apart, so the difference between two sites might count as binding.", "substitution_energy_eV": {"r²SCAN": 0.6, "PBEsol": 0.76, "RPBE": 0.57}, "barrier_of_the_host's_own_atom_eV": {"r²SCAN": 0.73, "PBEsol": 0.62, "RPBE": 0.75}, "vacancy's_formation_energy_with_no_guest_eV": {"r²SCAN": 0.76, "PBEsol": 0.92, "RPBE": 0.44}, "in_r²SCAN": {"with_no_vacancy": {"distance_from_the_site_Å": 0.2, "neighbours": {"N": {"count": 2, "shortest_Å": 1.94, "mean_Å": 2.08}, "Ta": {"count": 8, "shortest_Å": 2.57, "mean_Å": 2.87}}, "charge_e": 0.31, "volume_Å³": 11.7, "moment_μB": 0.0}, "at_the_start": {"neighbours": {"N": {"count": 3, "shortest_Å": 1.99, "mean_Å": 2.13}, "Ta": {"count": 6, "shortest_Å": 2.75, "mean_Å": 3.05}}, "charge_e": 0.64, "volume_Å³": 13.0, "moment_μB": 0.0, "atoms_near": "N 0.37 -0.10 1.95; N -1.40 -1.47 -0.48; N 2.14 -0.88 0.07; Ta -1.64 -0.49 -2.15; Ta 2.57 1.11 -0.17; Ta 0.25 1.77 -2.27; O 1.90 0.57 -2.15; O -2.67 1.55 0.41; Ta 2.07 -1.28 2.05; O 0.68 -3.22 -0.19; Ta 1.33 1.63 2.56; N -1.13 2.99 -0.89; N -0.49 2.63 1.99; Ta 0.66 3.28 0.25"}}}, {"hop": 4, "cell": 3, "between_sites_of": "Ta", "no_barrier": "From both sites the guest relaxed to within 1 Å of one place, so it makes no hop between them.", "no_binding": "The guest's places with and without the vacancy are 1.3 Å apart, so the difference between two sites might count as binding.", "substitution_energy_eV": {"r²SCAN": 1.24, "PBEsol": 1.38, "RPBE": 1.28}, "barrier_of_the_host's_own_atom_eV": {"r²SCAN": 1.41, "PBEsol": 1.34, "RPBE": 1.49}, "vacancy's_formation_energy_with_no_guest_eV": {"r²SCAN": -0.07, "PBEsol": 0.82, "RPBE": -0.15}, "in_r²SCAN": {"with_no_vacancy": {"distance_from_the_site_Å": 0.3, "neighbours": {"N": {"count": 2, "shortest_Å": 2.14, "mean_Å": 2.16}, "Ta": {"count": 8, "shortest_Å": 2.67, "mean_Å": 2.85}}, "charge_e": 0.04, "volume_Å³": 13.1, "moment_μB": 0.0}, "at_the_start": {"neighbours": {"N": {"count": 2, "shortest_Å": 1.94, "mean_Å": 2.0}, "O": {"count": 1, "shortest_Å": 2.03, "mean_Å": 2.03}, "Ta": {"count": 6, "shortest_Å": 2.8, "mean_Å": 2.98}}, "charge_e": 0.94, "volume_Å³": 10.9, "moment_μB": 0.0, "atoms_near": "N 1.54 1.18 0.07; O 0.74 -1.87 0.27; N -2.05 0.07 0.22; N -0.38 -1.03 -2.35; Ta 1.15 1.53 2.04; Ta -1.72 0.58 2.21; O -1.41 -1.50 2.01; Ta -0.68 -2.69 -1.27; Ta -2.46 -0.24 -1.79; Ta 1.23 2.24 -1.67; Ta 0.64 -1.77 2.41; N -0.28 3.06 -0.47; Ta -2.77 -1.95 0.47; N -0.57 1.85 -2.89; N -0.02 0.64 3.52"}}}], "run_times": ["r²SCAN relaxations and elastic bands in our DFT code, for a hop into a vacancy, 4 runs (111 atoms): 40 to 63 s each on one H200.", "searches for lower electronic states, and single points in r²SCAN, PBEsol and RPBE, in our DFT code, 6 runs (111 to 112 atoms): 53 to 161 s each on one H200.", "a search for paths on the learned potential PET-MAD-S 1.6, 4 runs (111 atoms): 63 to 680 s each on 4 vCPUs (AMD EPYC).", "r²SCAN relaxations and elastic bands in our DFT code, for a hop into a vacancy, 4 runs (111 atoms): 20 to 49 s each on one H100.", "searches for lower electronic states, and single points in r²SCAN, PBEsol and RPBE, in our DFT code, 9 runs (111 to 112 atoms): 52 to 145 s each on one H100.", "r²SCAN relaxations in our DFT code, of a guest on the host's site, 4 runs (112 atoms): 397 to 761 s each on 8 vCPUs (AMD EPYC, Intel Xeon).", "r²SCAN relaxation of an element's crystal in our DFT code, 2 runs (1 to 2 atoms): 19 to 49 s each on 8 vCPUs (AMD EPYC, Intel Xeon).", "PBEsol relaxation of an element's crystal in our DFT code, 2 runs (1 to 2 atoms): 14 to 19 s each on 8 vCPUs (AMD EPYC).", "RPBE relaxation of an element's crystal in our DFT code, 2 runs (1 to 2 atoms): 14 to 20 s each on 8 vCPUs (AMD EPYC)."]}